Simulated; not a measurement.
{"formula": "Pb5S2I6", "space_group": "C2/m", "property": "the gap and the moments in a hybrid functional", "method": {"name": "a hybrid functional, starting from the crystal as relaxed in r²SCAN+rVV10", "program": "dft", "settings": {"hybrid": "r2SCANh"}, "run_in": "r²SCANh", "as_run": ["The DFT code calculated the crystal as relaxed in r²SCAN+rVV10, with no atom moved, in r²SCANh, which has 10% exact exchange at every range, with the rest of exchange and correlation from r²SCAN."], "in_general": "Bands and any moments are made self-consistent in the hybrid from the ground state's magnetic order, with atoms held and without spin–orbit coupling. The less a crystal screens, the more exact exchange it needs. In our tests against 125 nonmagnetic solids' measured gaps, HSE06 was mostly nearer where PBE0 gave under 5 eV, which averaged 0.5 too wide. PBE0 was nearer above. Beyond 6.5 eV both fell short. The DFT code gives the levels and the moments, and our own scripts find the band edges among them.", "caveats": ["Spin–orbit coupling, which is left out, may narrow this gap. In our tests on 186 insulators with lead, pooled over methods from PBE and r²SCAN to hybrids and G₀W₀, it took 0.3 eV off the gap in the median, and up to 1.4."]}, "notes": ["The DFT code calculated the crystal as relaxed in r²SCAN+rVV10, with no atom moved, in r²SCANh, which has 10% exact exchange at every range, with the rest of exchange and correlation from r²SCAN."], "values": {"band_gap_by_r²SCANh_in_eV": 2.6}, "structure": {"cell": {"a": 14.4, "b": 4.451, "c": 14.642, "beta": 98.04}, "sites": [["Pb", "2a", 0, 0, 0], ["Pb", "4i", 0.127, 0, 0.4637], ["Pb", "4i", 0.216, 0, 0.7606], ["S", "4i", 0.281, 0, 0.5951], ["I", "4i", 0.1193, 0, 0.2036], ["I", "4i", 0.3633, 0, 0.0645], ["I", "4i", 0.4268, 0, 0.3557]], "relaxed_in": "r²SCAN+rVV10", "starting_structure": "a measured one from the Crystallography Open Database"}, "notes_on_the_results": {"notes": ["Band gap (r²SCANh): 2.60 eV, direct, at the zone-boundary point k = (1, 0, 0). Spin–orbit coupling, which is left out, may narrow this gap. In our tests on 186 insulators with lead, pooled over methods from PBE and r²SCAN to hybrids and G₀W₀, it took 0.3 eV off the gap in the median, and up to 1.4. r²SCAN+rVV10's own gap is 2.09 eV, and direct. Here k is in the reciprocal axes of the conventional cell."]}, "run_times": {"this_calculation": ["r²SCANh single point with band energies (13 atoms, 24 k-points, bands at 5 k-points): 55 s on 16 vCPUs (AMD EPYC)."]}}